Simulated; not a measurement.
{"formula": "Sr2TiSi2O8", "space_group": "P4bm", "property": "relaxed structure and formation energy", "method": {"name": "r²SCAN", "program": "dft", "known_error": "On oxides and halides in our tests, it missed measured formation enthalpies by 0.07 eV per atom and volumes by 1% on average. Its competing phases and elements may have used any of our builds. Put on one zero, their energies agreed within 0.13 meV per atom in nine of ten, but about one magnetic run in fifty ended in another state."}, "notes": ["A learned potential took the relaxation's first steps, and DFT finished it. No distortion of lower symmetry was looked for, except any that an order of spins or orbitals brings, so the crystal may be unstable against one.", "The hull is built from a list of measured and predicted phases of these elements, in the same method. Most of those were relaxed by a learned potential and then loosely by DFT, which in a few left the potential's cell as it was.", "In our tests the cohesive energies of 22 transition metals missed by 0.4 eV per atom on average, and a compound carries its elements' errors in proportion.", "A label such as O1 counts that element's sites, in the structure's order.", "Our list of phases has no other structure of this formula, so none was compared.", "In a wide-gap oxide of Ti, V, Nb, Ta, Mo or W, the gap in r²SCAN is typically 0 to 15% below the measured edge of absorption, by our tests."], "structure": {"cell": {"a": 8.422, "c": 5.007}, "sites": [["Sr", "4c", 0.1728, 0.6728, 0], ["Ti", "2a", 0, 0, 0.4409], ["Si", "4c", 0.3706, 0.8706, 0.4674], ["O", "2a", 0, 0, 0.778], ["O", "2b", 0.5, 0, 0.3442], ["O", "4c", 0.3717, 0.8717, 0.7848], ["O", "8d", 0.0795, 0.2061, 0.3232]], "relaxed_in": "r²SCAN", "before_relaxation": {"source": "a calculated one from the Materials Project", "space_group": "P4bm", "cell": {"a": 8.488, "c": 5.109}, "sites": [["Sr", "4c", 0.1734, 0.6734, 0], ["Ti", "2a", 0, 0, 0.4435], ["Si", "4c", 0.3706, 0.8706, 0.4673], ["O", "2a", 0, 0, 0.7777], ["O", "2b", 0.5, 0, 0.3414], ["O", "4c", 0.3718, 0.8718, 0.7814], ["O", "8d", 0.0806, 0.2053, 0.3242]]}}, "values": {"formation_energy_eV_per_atom": -3.258, "energy_above_hull_meV_per_atom": 36, "cohesive_energy_eV_per_atom": 6.36, "band_gap_eV": 4.55, "gap_is_direct": false, "least_direct_gap_eV": 4.64, "density_g_per_cm3": 3.81, "volume_Å3_per_atom": 13.66, "magnetic_order": "none", "dimensions_of_bonding": 3, "is_polar": true, "nearest_neighbours_Å": {"Si–O": 1.59, "Ti–O": 1.69, "Sr–O": 2.6}, "neighbours": {"Sr": "10 O (8 at 2.60 to 2.86 and 2 at 3.31 Å) and 1 Si at 3.32 Å [3 more O at 3.87 to 3.99 Å]", "Ti": "5 O (1 at 1.69 and 4 at 1.95 Å) [TiO₅ square pyramid]", "Si": "4 O (1 at 1.59, 2 at 1.62 and 1 at 1.66 Å) [SiO₄ tetrahedron, angles 103 to 117°]", "O1": "1 Ti at 1.69 Å and 4 Sr at 3.31 Å", "O2": "2 Si at 1.66 Å (136° apart) and 2 Sr at 2.68 Å", "O3": "1 Si at 1.59 Å and 3 Sr (1 at 2.60 and 2 at 2.78 Å)", "O4": "1 Si at 1.62 Å, 1 Ti at 1.95 Å (Si–O–Ti 136°) and 2 Sr at 2.65 and 2.86 Å"}, "shortest_distances_of_other_pairs_Å": {"Si–Si": 3.08, "Ti–Si": 3.31, "Sr–Ti": 3.82}, "lowest_mixture_of_other_formulas": [{"formula": "Sr4Ti5Si4O22", "space_group": "C2/m", "share_of_atoms": 0.538, "formation_energy_eV_per_atom": -3.315, "structure_is_from": "the Materials Project"}, {"formula": "SrSiO3", "space_group": "C2/c", "share_of_atoms": 0.462, "formation_energy_eV_per_atom": -3.271, "structure_is_from": "the Materials Project"}], "energy_above_that_mixture_meV_per_atom": 36}, "measured": ["Measured: volume 13.38 Å³/atom (293 K, diffraction)."], "notes_on_the_results": {"notes": ["Through its 10 O, Sr shares faces with 5 Sr, edges with 2 Ti and 3 Si, and corners with 2 Sr, 2 Ti and 3 Si. Through its 5 O, Ti shares edges with 4 Sr, and corners with 4 Sr and 4 Si. Through its 4 O, Si shares edges with 3 Sr, and corners with 3 Sr, 2 Ti and 1 Si (Si–O–Si 136°).", "The formation energy is relative to fcc Sr (ferromagnetic in r²SCAN, unlike the real metal; the moments lower that metal by about 8 meV per Sr atom), ω-Ti (lower in r²SCAN than its usual form), diamond Si and O₂ molecules.", "The relaxed crystal is itself among the listed phases, one from the Materials Project, and the Materials Project or the COD lists a sample in its space group.", "No moments survive from a start with parallel spins.", "The band gap is indirect, from a point near k = (0.25, 0.25, 0) to Z. The least direct gap lies at a point near k = (0.19, 0.19, 0). Here k is in the reciprocal axes of the conventional cell."]}, "run_times": {"relaxation_and_ground_state": ["The learned potential PET-MAD, first guess at the structure, which DFT may not use (26 atoms): 12 s on 4 vCPUs (AMD EPYC).", "r²SCAN single point, 2 runs (26 atoms): 21 s (128 k-points) and 24 s (24 k-points, spin-polarised) on 4 vCPUs (AMD EPYC).", "r²SCAN relaxation (26 atoms, 24 k-points, 5 steps): 15 s on 4 vCPUs (AMD EPYC).", "r²SCAN single point with band energies, 2 runs (26 atoms, 24 k-points): 12 s (bands at 39 k-points) and 19 s (bands at 50 k-points) on 16 vCPUs (AMD EPYC).", "r²SCAN single point with band energies (26 atoms, 24 k-points, bands at 17 k-points): 22 s on 4 vCPUs (AMD EPYC).", "Together these used 15 vCPU-minutes."]}}